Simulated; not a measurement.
{"formula": "RbHfTiN3", "space_group": "Cmcm", "property": "relaxed structure and formation energy", "method": {"name": "r²SCAN", "program": "dft", "known_error": "On compounds other than oxides and halides in our tests, it missed measured formation enthalpies by 0.06 eV per atom and volumes by 1.6% on average. Its competing phases and elements may have used any of our builds. Put on one zero, their energies agreed within 0.13 meV per atom in nine of ten, but about one magnetic run in fifty ended in another state."}, "notes": ["A learned potential took the relaxation's first steps, and DFT finished it. No distortion of lower symmetry was looked for, except any that an order of spins or orbitals brings, so the crystal may be unstable against one.", "The values with spin–orbit coupling rest on a further run, with no atom moved. All the others leave it out.", "The hull is built from a list of measured and predicted phases of these elements, in the same method. Most of those were relaxed by a learned potential and then loosely by DFT, which in a few left the potential's cell as it was.", "In our tests the cohesive energies of 22 transition metals missed by 0.4 eV per atom on average, and a compound carries its elements' errors in proportion.", "A label such as N1 counts that element's sites, in the structure's order.", "The formation energy is relative to bcc Rb, hcp Hf, ω-Ti (lower in r²SCAN than its usual form) and N₂ molecules.", "Our list of phases has no other structure of this formula, so none was compared.", "The gap in r²SCAN is typically 20 to 30% too narrow, by our tests."], "structure": {"cell": {"a": 5.722, "b": 10.497, "c": 5.729}, "sites": [["Rb", "4c", 0, 0.2478, 0.25], ["Hf", "4c", 0, 0.5693, 0.25], ["Ti", "4c", 0, 0.937, 0.25], ["N", "4c", 0, 0.7629, 0.25], ["N", "8e", 0.2448, 0, 0]], "relaxed_in": "r²SCAN", "before_relaxation": {"source": "a calculated one, made by putting other elements into a structure from the Materials Project or the Crystallography Open Database and relaxing it with the learned potential PET-OMat", "space_group": "C2/c", "cell": {"a": 5.754, "b": 10.567, "c": 5.755, "beta": 90.87}, "sites": [["Rb", "4e", 0, 0.2449, 0.25], ["Hf", "4e", 0, 0.5684, 0.25], ["Ti", "4e", 0, 0.9357, 0.25], ["N", "4e", 0, 0.7613, 0.25], ["N", "8f", 0.2448, 0.0015, 0.4994]]}}, "values": {"formation_energy_eV_per_atom": -1.442, "energy_above_hull_meV_per_atom": 15, "cohesive_energy_eV_per_atom": 5.8, "band_gap_eV": 1.29, "gap_is_direct": true, "least_direct_gap_eV": 1.29, "density_g_per_cm3": 6.83, "volume_Å3_per_atom": 14.34, "magnetic_order": "none", "formation_energy_with_spin_orbit_eV_per_atom": -1.442, "band_gap_with_spin_orbit_eV": 1.27, "least_direct_gap_with_spin_orbit_eV": 1.27, "dimensions_of_bonding": 3, "is_polar": false, "nearest_neighbours_Å": {"Ti–N": 1.83, "Hf–N": 2.03, "Rb–N": 2.87}, "neighbours": {"Rb": "12 N (4 at 2.87, 4 at 3.28 and 4 at 3.35 Å) and 1 Ti at 3.26 Å [distorted RbN₁₂ cuboctahedron]", "Hf": "5 N (1 at 2.03 and 4 at 2.17 Å), 2 Ti at 3.18 Å and 2 Hf at 3.21 Å [HfN₅ square pyramid]", "Ti": "5 N (1 at 1.83 and 4 at 2.11 Å), 2 Ti at 3.16 Å and 2 Hf at 3.18 Å [TiN₅ square pyramid]", "N1": "1 Ti at 1.83 Å, 1 Hf at 2.03 Å (Ti–N–Hf 180°) and 4 Rb at 2.87 Å", "N2": "2 Ti at 2.11 Å, 2 Hf at 2.17 Å and 4 Rb (2 at 3.28 and 2 at 3.35 Å)"}, "shortest_distances_of_other_pairs_Å": {"Rb–Hf": 3.37}, "lowest_mixture_of_other_formulas": [{"formula": "RbHf2N3", "space_group": "P-3m1", "share_of_atoms": 0.5, "formation_energy_eV_per_atom": -1.554, "structure_is_from": "our own calculations"}, {"formula": "Ti9N10", "space_group": "P-1", "share_of_atoms": 0.352, "formation_energy_eV_per_atom": -1.882, "structure_is_from": "our own calculations"}, {"formula": "RbN2", "space_group": "Cmcm", "share_of_atoms": 0.097, "formation_energy_eV_per_atom": -0.19, "structure_is_from": "Alexandria"}, {"formula": "Rb", "share_of_atoms": 0.051}], "energy_above_that_mixture_meV_per_atom": 15}, "notes_on_the_results": {"notes": ["The crystal's relaxation began in space group C2/c with 12 atoms in the primitive cell, and ended within 0.03 Å of the higher symmetry of space group Cmcm.", "Through its 5 N, Hf shares edges with 2 Hf and 2 Ti, and corners with 5 Ti. Through its 5 N, Ti shares edges with 2 Hf and 2 Ti, and corners with 5 Hf. That count leaves out Rb.", "No moments survive from a start with parallel spins.", "The band gap is direct, at Γ. The valence bands are as high at the zone-boundary point k = (0, 1, 0), to within 0.01 eV. Here k is in the reciprocal axes of the conventional cell."]}, "run_times": {"relaxation_and_ground_state": ["The learned potential PET-MAD, first guess at the structure, which DFT may not use (12 atoms): 11 s on 4 vCPUs (Intel Xeon).", "r²SCAN single point, 2 runs (12 atoms): 5 s (36 k-points) and 9 s (60 k-points, spin-polarised) on 4 vCPUs (AMD EPYC 9R45).", "r²SCAN relaxation (12 atoms, 60 k-points, 7 steps): 19 s on 4 vCPUs (Intel Xeon 6975P-C).", "r²SCAN relaxation (12 atoms, 240 k-points, 2 steps): 6 s on 16 vCPUs (AMD EPYC).", "r²SCAN single point with band energies, 2 runs (12 atoms, 60 k-points): 9 s (bands at 10 k-points) and 23 s (bands at 110 k-points) on 4 vCPUs (Intel Xeon).", "r²SCAN+SOC single point with band energies (12 atoms, 36 k-points, bands at 10 k-points): 15 s on 4 vCPUs (Intel Xeon 6975P-C).", "Together these used 7.7 vCPU-minutes."]}}